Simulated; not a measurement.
{"formula": "KZn(O2)Cl3", "space_group": "P2_1/c", "property": "Bader charges", "method": {"name": "r²SCAN+rVV10, with Bader's analysis of the density", "program": "our DFT code", "known_error": "In our tests on over 100 crystals, our DFT code's and VASP's mean charges of an element differed by 0.01 e in the median, and by about 0.3 e at most, in perchlorates, where our DFT code's match a calculation with all the electrons."}, "notes": ["A Bader charge is not an oxidation state: in a salt it's usually smaller, and in an alloy it also counts how the atoms share the space.", "Our own script averages the atoms' charges, and gives any maximum of the density on a bond between two like atoms of a non-metal or metalloid to those atoms.", "The remaining notes are on the crystal's structure and ground state.", "Where the moments lie on non-metals, the gap in r²SCAN+rVV10 can be far narrower than a hybrid functional's.", "r²SCAN+rVV10 can choose the wrong magnetic order, or give one to a crystal that really has none."], "caution": "The crystal's structure or ground state is in some doubt; see the notes after the results.", "structure": {"cell": {"a": 6.143, "b": 10.559, "c": 11.043, "beta": 99.45}, "sites": [["K", "4e", 0.0901, 0.1764, 0.3279], ["Zn", "4e", 0.4785, 0.6065, 0.889], ["Cl", "4e", 0.2016, 0.5908, 0.7365], ["Cl", "4e", 0.2634, 0.2525, 0.5947], ["Cl", "4e", 0.3611, 0.5978, 0.0827], ["O", "4e", 0.2441, 0.5853, 0.3976], ["O", "4e", 0.3312, 0.0147, 0.8833]], "relaxed_in": "r²SCAN+rVV10", "starting_structure": "a calculated one from the Alexandria database"}, "values": {"mean_charges_e": {"K": 0.87, "Zn": 1.16, "Cl": -0.67, "O": -0.01}, "mean_basin_volumes_Å3": {"K": 21.3, "Zn": 12.5, "Cl": 34.8, "O": 17.0}}, "ground_state": {"method": "r²SCAN+rVV10", "program": "our DFT code", "energy_above_hull_meV_per_atom": 29, "magnetic_order": "ferromagnetic", "kind_of_order_is_decided_in_this_method": false}, "notes_on_the_results": {"notes": ["The basins leave out 2% of the cell, where the density is under 0.001 electrons per bohr³.", "The remaining notes are on the crystal's structure and ground state.", "The magnetic order is undecided, since the lowest states are too close to rank with confidence.", "The gap depends on the order: in r²SCAN+rVV10 and on the same k-points, another state, with opposed spins and no net moment, has a gap that is 0.06 eV wider."]}, "run_times": {"this_property": ["Our DFT code, r²SCAN+rVV10 single point with Bader charges (28 atoms, 60 k-points, spin-polarised): 98 s on 16 vCPUs (Intel Xeon)."]}}